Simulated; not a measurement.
{"formula": "BaLa2MgO5", "space_group": "Immm", "property": "band gap", "method": {"name": "HSE06, without phonons or spin–orbit coupling, but for the values that name the coupling", "program": "dft"}, "notes": ["HSE06's band edges were sought on its k-mesh, at points where the ground state's bands lie at or near their edges, and where its own levels pointed to a narrower gap. So a place that symmetry doesn't fix is usually taken from those bands, and is only rough.", "Coordinates of k are in the reciprocal axes of the conventional cell."], "structure": {"cell": {"a": 3.89, "b": 6.054, "c": 11.904}, "sites": [["Ba", "2a", 0, 0, 0], ["La", "4j", 0.5, 0, 0.2959], ["Mg", "2c", 0.5, 0.5, 0], ["O", "2d", 0.5, 0, 0.5], ["O", "8l", 0, 0.241, 0.3584]], "relaxed_in": "r²SCAN", "starting_structure": "a calculated one, made by putting other elements into a structure from the Materials Project or the Crystallography Open Database and relaxing it with the learned potential PET-OMat"}, "values": {"band_gap_eV": 4.02, "gap_type": "indirect", "valence_top_at": "near k = (0, 0.28, 0)", "conduction_bottom_at": "zone-boundary point k = (0, 0, 1)", "least_direct_gap_eV": 4.27, "least_direct_gap_at": "zone-boundary point k = (0, 0, 1)", "band_gap_with_spin_orbit_eV": 4.02}, "ground_state": {"method": "r²SCAN", "program": "dft", "energy_above_hull_meV_per_atom": 20, "band_gap_eV": 3.04, "magnetic_order": "none"}, "notes_on_the_results": {"notes": ["Spin–orbit coupling doesn't change the gap in r²SCAN on this structure, and so is taken not to change HSE06's."], "on_the_method": {"known_error": "In our tests on crystals other than halides to which it gave 4 to 6 eV, HSE06 missed 14 measured band gaps by 0.4 eV on average, nearly always too narrow, and 28 edges of absorption by as much, either way."}}, "run_times": {"this_property": ["HSE06 single point with band energies (9 atoms, 45 k-points, bands at 8 k-points): 10 s on 16 vCPUs (AMD EPYC).", "r²SCAN+SOC single point with band energies (9 atoms, 64 k-points, with a search for the band edges over many further k-points): 15 s on 16 vCPUs (AMD EPYC).", "Together these used 6.7 vCPU-minutes.", "Of these, the runs added for a study of the band edges with spin–orbit coupling (methods run: r²SCAN+SOC) used 4.0 vCPU-minutes.", "A calculation may also rest on runs that weren't added for it."]}}